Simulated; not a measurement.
{"formula": "Sr3GeO5", "space_group": "P-43m", "property": "Pockels effect", "method": {"name": "r²SCAN perturbation theory for χ⁽²⁾, the Raman tensors, the Born charges and the vibrations at Γ, in a clamped cell at 0 K and at low optical frequency", "program": "The DFT code, with our own scripts for combining those by Veithen, Gonze and Ghosez's formula", "known_error": "In our tests on ten bulk crystals with gaps over 1.5 eV in r²SCAN, a main entry was typically 16% from the measured one and 0.6 to 1.3 times it, but three or four times off against films of AlN and GaN, and other entries were rougher."}, "notes": ["r is in Voigt's notation, with x, y and z along a, b and c. Symmetry gives the entries that aren't listed, and all change sign in the inverted crystal.", "Each largest value is over all polarisations of the light and directions of the field. The field's sense, which isn't given, is the one that makes r positive, and its parts' signs follow that.", "A field E changes the refractive index n by −n³rE/2.", "A direction in square brackets is a lattice vector's.", "The remaining notes are on the crystal's structure and ground state.", "The gap in r²SCAN is typically 20 to 30% too narrow, by our tests."], "caution": "The crystal's structure or ground state is in some doubt; see the notes after the results.", "structure": {"cell": {"a": 5.303}, "sites": [["Sr", "3c", 0, 0.5, 0.5], ["Ge", "1a", 0, 0, 0], ["O", "1b", 0.5, 0.5, 0.5], ["O", "4e", 0.1909, 0.1909, 0.1909]], "relaxed_in": "r²SCAN", "starting_structure": "a calculated one from the Open Quantum Materials Database"}, "values": {"largest_r_pm_per_V": 4.01, "largest_n3r_pm_per_V": 23.1, "largest_n3r_over_the_permittivity_along_the_field_pm_per_V": 2.2, "of_the_largest_r": {"light_polarised": "along [111]", "field": "along [111]", "electrons_part_pm_per_V": 1.6, "ions_part_pm_per_V": 2.41, "clamped_permittivity_along_the_field": 10.5, "vibrations_that_give_most": [{"frequency_cm-1": 200, "part_pm_per_V": 0.99, "kinetic_energy": "48% on Sr, 27% on Ge and 25% on O"}, {"frequency_cm-1": 260, "part_pm_per_V": 0.74, "kinetic_energy": "89% on O"}, {"frequency_cm-1": 367, "part_pm_per_V": 0.68, "kinetic_energy": "75% on O and 23% on Ge"}]}, "r_pm_per_V": {"r41": -3.47}, "electrons_parts_pm_per_V": {"r41": -1.38}, "ions_parts_pm_per_V": {"r41": -2.09}, "refractive_index": 1.792}, "ground_state": {"method": "r²SCAN", "program": "dft", "energy_above_hull_meV_per_atom": 74, "magnetic_order": "none"}, "notes_on_the_results": {"notes": ["The electrons' response keeps r²SCAN's own gap, which is about 2.9 eV on its k-mesh, though a mesh can miss the band edges. The cell is clamped, as above its acoustic resonances, so the part that a piezoelectric strain adds is left out.", "The product n³r is largest for about the same light and field as r.", "The ratio of n³r to the clamped permittivity along the field is largest for about the same light and field as r.", "The remaining notes are on the crystal's structure and ground state.", "Another structure of this formula, one from the Materials Project in space group P4/ncc, lies 68 meV per atom below the crystal."]}, "run_times": {"this_property": ["r²SCAN DFPT Raman tensors and χ⁽²⁾ with their ground state (9 atoms, 5×5×5 k-mesh, further k-points of its own for the field's response): 32 s on 16 vCPUs (Intel Xeon).", "r²SCAN DFPT Γ-point phonons, permittivity and Born charges with their ground state (9 atoms, 5×5×5 k-mesh, further k-points of its own for the field's response): 10 s on 16 vCPUs (AMD EPYC).", "Together these used 11 vCPU-minutes."]}}